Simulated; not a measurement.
{"formula": "CoNi", "space_group": "R-3m", "property": "magnetic moments under pressure", "method": {"name": "r²SCAN, from cells of slightly less and more volume with the shape and atoms relaxed, at 0 K", "program": "dft", "known_error": "In our tests of r²SCAN on three strongly magnetic metals, the net moment's fall with pressure was within 12% of the measured one in two of them, but three times too small in YFe₂, and in 29 crystals whose d ln m/d ln V was 1 or more, another meta-GGA found no magnetic order in half, and typically differed by a factor of two in the rest."}, "notes": ["The remaining notes are on the crystal's structure and ground state.", "r²SCAN puts the magnetic metals Cr, Fe and Co too low in energy beside many of their compounds, so one that has been made can seem unstable, most of all where that element is among its competing phases.", "r²SCAN can give a metal moments that are too large, or that the real one lacks, and can choose the wrong order."], "structure": {"cell": {"a": 2.463, "c": 24.215}, "sites": [["Co", "6c", 0, 0, 0.1254], ["Ni", "6c", 0, 0, 0.3752]], "relaxed_in": "r²SCAN", "starting_structure": "a calculated one from the Alexandria database"}, "values": {"log_moment_slope_with_log_volume": 0.68, "hydrostatic_bulk_modulus_GPa": 217}, "ground_state": {"method": "r²SCAN", "program": "dft", "energy_above_hull_meV_per_atom": 35, "magnetic_order": "ferromagnetic"}, "notes_on_the_results": {"notes": ["With 2% less and more volume (steps of 0.02 in ln V), and the shape and atoms relaxed, in the same magnetic order, the pressure changes by +4.55 and −4.14 GPa, which is a bulk modulus of 217 GPa. Each 1% of volume changes a by 0.33% and c by 0.34%.", "The integral of the spin density's size, which is 1.49 μB per atom, changes by −1.38% when squeezed and by +1.33% when stretched, so d ln m/d ln V is 0.68. The net moment changes by −0.032 and +0.031 μB per formula unit.", "The remaining notes are on the crystal's structure and ground state.", "The crystal lies 35 meV per atom above another structure of this formula, one from our own calculations in space group Pmma."]}, "run_times": {"this_property": ["r²SCAN relaxation in a fixed cell, 5 runs (4 atoms, 5,488 k-points, spin-polarised): from 12 s to 35 s (both of those: 3 steps) on 16 vCPUs, summing to 2.1 min."]}}